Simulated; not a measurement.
{"formula": "Sr2Au4Zn3Al", "space_group": "P-4m2", "property": "electric field gradients and quadrupole couplings", "method": {"name": "r²SCAN", "program": "dft", "known_error": "These runs use's own PAW data, which differ from the ground state's."}, "notes": ["The gradients are for atoms at rest. Vzz is the tensor's principal value of largest size. A coupling is the size of eQVzz/h, for the isotope's tabulated quadrupole moment Q (Stone, IAEA, INDC(NDS)-0833, 2021). A site's number counts its element's sites in the structure's order.", "Spin–orbit coupling is left out, which can move the gradients at and beside Au. In our tests it moved some heavy elements' by next to nothing, and Bi's in Bi₂Se₃ by over half."], "caution": "Some of these results are doubtful; see the notes after them.", "values": {"sites": {"Sr": {"Vzz_1e21_V_per_m2": -0.77, "asymmetry": 0.89, "isotope": "87Sr", "quadrupole_coupling_size_MHz": 5.71, "highest_NQR_line_MHz": 0.889}, "Au1": {"Vzz_1e21_V_per_m2": 19.7, "asymmetry": 0.0, "Vzz_axis": "along c", "isotope": "197Au", "quadrupole_coupling_size_MHz": 260, "highest_NQR_line_MHz": 130}, "Au2": {"Vzz_1e21_V_per_m2": 16.8, "asymmetry": 0.0, "Vzz_axis": "along c", "isotope": "197Au", "quadrupole_coupling_size_MHz": 223, "highest_NQR_line_MHz": 111}, "Au3": {"Vzz_1e21_V_per_m2": 9.02, "asymmetry": 0.53, "Vzz_axis": "at right angles to c", "isotope": "197Au", "quadrupole_coupling_size_MHz": 119, "highest_NQR_line_MHz": 62.4}, "Zn1": {"Vzz_1e21_V_per_m2": 3.46, "asymmetry": 0.0, "isotope": "67Zn", "quadrupole_coupling_size_MHz": 10.2, "highest_NQR_line_MHz": 3.06}, "Zn2": {"Vzz_1e21_V_per_m2": -2.63, "asymmetry": 0.1, "isotope": "67Zn", "quadrupole_coupling_size_MHz": 7.75, "highest_NQR_line_MHz": 2.32}, "Al": {"Vzz_1e21_V_per_m2": -0.13, "asymmetry": 0.0, "isotope": "27Al", "quadrupole_coupling_size_MHz": 0.474, "highest_NQR_line_MHz": 0.142}}}, "structure": {"cell": {"a": 4.567, "c": 10.204}, "sites": [["Sr", "2g", 0, 0.5, 0.2432], ["Au", "1a", 0, 0, 0], ["Au", "1b", 0.5, 0.5, 0], ["Au", "2g", 0, 0.5, 0.6239], ["Zn", "1c", 0.5, 0.5, 0.5], ["Zn", "2g", 0, 0.5, 0.8753], ["Al", "1d", 0, 0, 0.5]], "relaxed_in": "r²SCAN", "starting_structure": "a calculated one from the Alexandria database"}, "ground_state": {"method": "r²SCAN", "program": "dft", "energy_above_hull_meV_per_atom": 12, "magnetic_order": "none"}, "notes_on_the_results": {"notes": ["By Löwdin's projections in the DFT code, Au1's d orbitals hold 9.76 electrons, and dxy + dx²−y² − (dxz + dyz)/2 − dz² is +0.01, with z along the axis of Vzz; Au2's d orbitals hold 9.76 electrons, and dxy + dx²−y² − (dxz + dyz)/2 − dz² is +0.01, with z along the axis of Vzz; Au3's d orbitals hold 9.67 electrons, and dxy + dx²−y² − (dxz + dyz)/2 − dz² is −0.03, with z along the axis of Vzz. These counts move charge from anions to cations, so they compare only between sites with like neighbours, and to about 0.03 electron. A positive imbalance makes Vzz more positive, but uneven p orbitals, which aren't counted, often outweigh it.", "The gradient at Au1, Au2 and Au3 is less sure than the known error says. Those of linear gold(I) were 11 to 38% too small, and those of square-planar gold(III) up to 1.9 mm/s off, most of all where the measured one is near zero.", "At Sr, Zn1, Zn2 and Al, a coarser mesh of k-points may change the gradient by up to a quarter, or by 0.04 × 10²¹ V/m² where it is small.", "Where the asymmetry is near 1, Vzz's sign and axis say little."]}, "run_times": {"this_property": ["r²SCAN single point with electric field gradients (10 atoms, 1,960 k-points): 76 s on 4 vCPUs (Intel Xeon).", "r²SCAN single point with electric field gradients on a coarser k-mesh as a check (10 atoms, 968 k-points): 68 s on 4 vCPUs (Intel Xeon).", "r²SCAN single point (10 atoms, 432 k-points): 37 s on 4 vCPUs (AMD EPYC).", "Together these used 12 vCPU-minutes."]}}